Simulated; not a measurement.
{"formula": "NaBa3Y3Si6O20", "space_group": "Ama2", "property": "relaxed structure and formation energy", "method": {"name": "r²SCAN", "program": "dft", "known_error": "On oxides and halides in our tests, it missed measured formation enthalpies by 0.07 eV per atom and volumes by 1% on average. Its competing phases and elements may have used any of our builds. Put on one zero, their energies agreed within 0.13 meV per atom in nine of ten, but about one magnetic run in fifty ended in another state."}, "notes": ["A learned potential took the relaxation's first steps, and DFT finished it. No distortion of lower symmetry was looked for, except any that an order of spins or orbitals brings, so the crystal may be unstable against one.", "The hull is built from a list of measured and predicted phases of these elements, in the same method. Most of those were relaxed by a learned potential and then loosely by DFT, which in a few left the potential's cell as it was.", "In our tests the cohesive energies of 22 transition metals missed by 0.4 eV per atom on average, and a compound carries its elements' errors in proportion.", "A label such as Ba1 counts that element's sites, in the structure's order.", "Our list of phases has no other structure of this formula, so none was compared.", "The gap in r²SCAN is typically 20 to 30% too narrow, by our tests."], "structure": {"cell": {"a": 14.692, "b": 23.703, "c": 5.516}, "sites": [["Na", "4b", 0.25, 0.1113, -0.003], ["Ba", "4b", 0.25, 0.4199, 0.0658], ["Ba", "8c", 0.1135, 0.2567, 0.0655], ["Y", "4a", 0, 0, 0.6379], ["Y", "8c", 0.0305, 0.3905, 0.6417], ["Si", "4b", 0.25, 0.1894, 0.5463], ["Si", "4b", 0.25, 0.3214, 0.5949], ["Si", "8c", 0.0565, 0.1495, 0.6019], ["Si", "8c", 0.1384, 0.0003, 0.0762], ["O", "4b", 0.25, 0.0118, 0.0765], ["O", "4b", 0.25, 0.1895, 0.2596], ["O", "4b", 0.25, 0.2524, 0.6741], ["O", "4b", 0.25, 0.3235, 0.304], ["O", "8c", 0.0009, 0.3299, 0.3355], ["O", "8c", 0.0309, 0.1879, 0.3674], ["O", "8c", 0.0351, 0.0866, 0.5076], ["O", "8c", 0.0869, 0.0568, 0.9928], ["O", "8c", 0.1066, 0.4738, 0.8332], ["O", "8c", 0.1122, 0.4522, 0.3743], ["O", "8c", 0.1614, 0.3472, 0.732], ["O", "8c", 0.1646, 0.1575, 0.6779]], "relaxed_in": "r²SCAN", "before_relaxation": {"source": "a calculated one from the Materials Project", "space_group": "Ama2", "cell": {"a": 14.86, "b": 23.959, "c": 5.59}, "sites": [["Na", "4b", 0.25, 0.1114, 0], ["Ba", "4b", 0.25, 0.4206, 0.0654], ["Ba", "8c", 0.1135, 0.2573, 0.0673], ["Y", "4a", 0, 0, 0.6332], ["Y", "8c", 0.0293, 0.3906, 0.6421], ["Si", "4b", 0.25, 0.1908, 0.5461], ["Si", "4b", 0.25, 0.3226, 0.5954], ["Si", "8c", 0.0569, 0.1497, 0.6015], ["Si", "8c", 0.1381, 0.0004, 0.0765], ["O", "4b", 0.25, 0.0098, 0.0779], ["O", "4b", 0.25, 0.191, 0.2603], ["O", "4b", 0.25, 0.2536, 0.6756], ["O", "4b", 0.25, 0.3248, 0.3054], ["O", "8c", 0.0003, 0.3299, 0.3353], ["O", "8c", 0.0304, 0.1877, 0.3669], ["O", "8c", 0.0362, 0.0867, 0.5088], ["O", "8c", 0.09, 0.0584, 0.9994], ["O", "8c", 0.1057, 0.4733, 0.8313], ["O", "8c", 0.11, 0.4533, 0.3726], ["O", "8c", 0.1614, 0.3483, 0.7318], ["O", "8c", 0.1648, 0.1587, 0.6768]]}}, "values": {"formation_energy_eV_per_atom": -3.343, "energy_above_hull_meV_per_atom": 0, "cohesive_energy_eV_per_atom": 6.51, "band_gap_eV": 5.4, "gap_is_direct": false, "least_direct_gap_eV": 5.48, "density_g_per_cm3": 4.12, "volume_Å3_per_atom": 14.55, "magnetic_order": "none", "dimensions_of_bonding": 3, "is_polar": true, "nearest_neighbours_Å": {"Si–O": 1.58, "Y–O": 2.24, "Na–O": 2.35, "Ba–O": 2.63}, "neighbours": {"Na": "6 O (4 at 2.35 to 2.42 and 2 at 2.72 Å)", "Ba1": "7 O at 2.64 to 2.84 Å [2 more O at 3.47 to 3.56 Å]", "Ba2": "9 O at 2.63 to 3.27 Å [1 more O at 3.91 Å]", "Y1": "8 O (6 at 2.24 to 2.39 and 2 at 2.70 Å)", "Y2": "7 O at 2.24 to 2.50 Å", "Si1, Si2, Si3 and Si4": "4 O at 1.58 to 1.69 Å [SiO₄ tetrahedron, angles 100 to 117°]", "O1": "2 Si at 1.66 Å (161° apart) and 1 Na at 2.40 Å", "O2": "1 Si at 1.58 Å, 1 Na at 2.35 Å and 2 Ba at 2.78 Å", "O3": "2 Si at 1.65 and 1.69 Å (140° apart) and 2 Ba at 2.95 Å", "O4": "1 Si at 1.61 Å and 3 Ba (1 at 2.64 and 2 at 2.87 Å)", "O5, O6 and O11": "1 Si at 1.62 to 1.63 Å, 1 Y at 2.24 to 2.41 Å and 2 Ba at 2.63 to 2.94 Å", "O7": "1 Si at 1.61 Å and 2 Y at 2.24 and 2.30 Å", "O8": "1 Si at 1.61 Å, 2 Y at 2.28 and 2.70 Å and 1 Na at 2.72 Å", "O9 and O10": "1 Si at 1.62 to 1.64 Å, 2 Y at 2.38 to 2.50 Å and 1 Ba at 2.75 to 2.78 Å", "O12": "2 Si at 1.64 and 1.65 Å (133° apart), 1 Na at 2.42 Å and 1 Ba at 3.27 Å"}, "shortest_distances_of_other_pairs_Å": {"Y–Si": 3.0, "Si–Si": 3.01, "Na–Si": 3.1, "Ba–Si": 3.35, "Y–Y": 3.8}, "lowest_mixture_of_other_formulas": [{"formula": "BaY2Si3O10", "space_group": "P2_1/m", "share_of_atoms": 0.485, "formation_energy_eV_per_atom": -3.441, "structure_is_from": "the Materials Project"}, {"formula": "BaSiO3", "space_group": "C2/c", "share_of_atoms": 0.303, "formation_energy_eV_per_atom": -3.243, "structure_is_from": "the Materials Project"}, {"formula": "NaYSiO4", "space_group": "Pnma", "share_of_atoms": 0.212, "formation_energy_eV_per_atom": -3.218, "structure_is_from": "the Materials Project"}], "energy_above_that_mixture_meV_per_atom": -10}, "notes_on_the_results": {"notes": ["Through its 6 O, Na shares edges with 2 Ba and 3 Si, and corners with 4 Y and 3 Si. Through its 7 O, Ba1 shares edges with 2 Ba, 4 Y and 1 Si, and corners with 2 Y and 5 Si. Through its 9 O, Ba2 shares a face with 1 Ba, edges with 1 Na, 3 Ba, 2 Y and 4 Si, and corners with 1 Y and 3 Si. Through its 8 O, Y1 shares edges with 2 Ba, 4 Y and 2 Si, and corners with 2 Na and 4 Si. Through its 7 O, Y2 shares edges with 3 Ba, 2 Y and 2 Si, and corners with 1 Na, 2 Ba and 3 Si. Through its 4 O, each Si shares edges with 0 to 1 Na, 0 to 3 Ba and 0 to 2 Y, and corners with 0 to 1 Na, 1 to 3 Ba, 0 to 2 Y and 1 to 3 Si (Si–O–Si 133 to 161°).", "The formation energy is relative to bcc Na, bcc Ba, hcp Y (ferromagnetic in r²SCAN, unlike the real metal; the moments lower that metal by about 40 meV per Y atom), diamond Si and O₂ molecules.", "The relaxed crystal is itself among the listed phases, one from the Materials Project, and the Materials Project or the COD lists a sample in its space group.", "No moments survive from a start with parallel spins.", "The band gap is indirect, from a point near k = (0, 0, 0.44) to Γ. The least direct gap lies at Γ. Here k is in the reciprocal axes of the conventional cell."]}, "run_times": {"relaxation_and_ground_state": ["The learned potential PET-MAD, first guess at the structure, which DFT may not use (66 atoms): 15 s on 4 vCPUs (Intel Xeon).", "r²SCAN single point, 2 runs (66 atoms): 18 s (10 k-points, spin-polarised) and 25 s (40 k-points) on 16 vCPUs (AMD EPYC).", "r²SCAN relaxation (66 atoms, 10 k-points, 5 steps): 19 s on 16 vCPUs (AMD EPYC).", "r²SCAN single point with band energies, 2 runs (66 atoms, 10 k-points): 65 s (bands at 55 k-points) and 65 s (bands at 21 k-points) on 16 vCPUs.", "Together these used 52 vCPU-minutes."]}}